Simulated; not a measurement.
{"formula": "SrCrU2N5", "space_group": "Immm", "property": "magnetic ordering temperature, exchange couplings and magnons", "method": {"name": "r²SCAN linear response, with a classical Monte Carlo", "program": "The DFT code and UppASD 6.0.2", "known_error": "On insulators it came within a fifth of the measured ordering temperature for 10 of 16 in our first test, but within a quarter for only 3 of 11 in a second, where it gave 0.5 to 5 times the measured one."}, "notes": ["These values belong to the calculated collinear order, which may well not be the real one, and another order would have others.", "The spins are turned slightly, with all the electrons free to relax, and the energy is mapped on E = −Σ J e·e over pairs of unit vectors, so a positive J favours parallel spins.", "The response is on a k-mesh of 125 points, with 192 empty bands and a smearing of 0.05 eV.", "The Curie–Weiss temperature is much rougher than an ordering temperature, and can have the wrong sign where couplings compete.", "For Cr, Mn, Fe and Ni, r²SCAN's couplings are about 1.1 to 1.7 times too strong (judging by Alaei et al., arXiv:2504.15764). Classical spins order too low, which partly hides that in the temperature.", "The remaining notes are on the crystal's structure and ground state.", "A partly filled 5f shell has several states in r²SCAN, and a calculation can end in one that is up to 0.1 eV per atom above the lowest, with another gap and another ranking of the magnetic orders. In our tests against measurement, r²SCAN bound U₂N₃ too strongly, by 0.12 to 0.15 eV per atom, though it had UN's formation energy right.", "The ground state's moments on uranium are the spins alone, without the orbital moments that spin–orbit coupling brings. The real moments on uranium, and their order, may be quite different, or they may vanish.", "r²SCAN puts the filled 5f levels of uranium too high and the empty ones too low, so the real gap may be much wider than r²SCAN's.", "With spin–orbit coupling a gap in r²SCAN is usually too narrow, so it needn't be nearer the real one than the gap without.", "r²SCAN can choose the wrong magnetic order, or give one to a crystal that really has none."], "caution": "Some of these results are doubtful; see the notes after them.", "structure": {"cell": {"a": 3.817, "b": 5.757, "c": 10.999}, "sites": [["Sr", "2a", 0, 0, 0], ["Cr", "2c", 0.5, 0.5, 0], ["U", "4j", 0.5, 0, 0.296], ["N", "2d", 0.5, 0, 0.5], ["N", "8l", 0, 0.2347, 0.3516]], "relaxed_in": "r²SCAN", "starting_structure": "a calculated one, made by putting other elements into a structure from the Materials Project or the Crystallography Open Database and relaxing it with the learned potential PET-OMat"}, "values": {"neel_temperature_K": null}, "ground_state": {"method": "r²SCAN", "program": "dft", "energy_above_hull_meV_per_atom": 28, "magnetic_order": "antiferromagnetic"}, "notes_on_the_results": {"notes": ["Because of the f moments of U, none of the figures below is given as a value.", "In this calculation it is an insulator, with a gap of 0.22 eV. That is judged on a k-mesh, between whose points so narrow a gap may close. Its spins are Cr 2.32 and U 0.90 μB, with what they induce around them. Spin–orbit coupling is left out, and the functional describes the f moments of U badly, so what follows may be far from the truth.", "The chief couplings in meV, each with the first atom's number of such neighbours and how their spins lie: Cr–U −15.6 (2 at 2.95 Å, opposed), +8.2 (2 at 2.95 Å, parallel), +3.5 (4 at 4.35 Å, half opposed); U–U +4.2 (2 at 3.60 Å, parallel), +2.6 (2 at 3.60 Å, opposed), +2.3 (2 at 3.82 Å, opposed), −3.5 (1 at 4.49 Å, parallel); Cr–Cr −50.0 (2 at 3.82 Å, opposed).", "All of one atom's couplings add up to: Cr +154, U +25.4 meV. In such a sum each counts as positive where it favours this order. The model fades them out between 7 and 14 Å, and each sum is of the faded ones, though the chief couplings are given whole. Pairs that the crystal's symmetry relates have different couplings in this order, which no Heisenberg model on a rigid lattice would give. One cause may be that the order strains the cell, so that the pairs' lengths differ from those listed by up to 0.02 Å. The couplings are therefore averaged, and then add up to: Cr +101, U −2.63 meV. In the model, parallel spins lie 26 meV per spin above this order, with the structure held.", "Cooled in UppASD, the model ends in a spiral or canted state, 8.7 meV per spin below this order. That gain is 35.4% of the cooled state's energy. In that state the U–U pairs at 3.60 Å that are opposed in this order have a mean cosine of +0.72, and the Cr–U pairs at 4.35 Å that are opposed in this order have a mean cosine of +0.30. That is for the averaged couplings. With those that were calculated, a small turn lowers this order's energy.", "In a classical Monte Carlo (UppASD) the cooled state orders at 53 K, against 398 K in mean field. That state isn't the collinear order that was calculated. Couplings from small turns may not hold so far from the calculated order, so they suggest only that turning some spins would lower it. The Curie–Weiss temperature is −274 K for these classical spins.", "With the same couplings, quantum spins that all had one S would have mean-field and Curie–Weiss temperatures (S + 1)/S times as large as these classical ones. But the model's moments differ in size, and if the real spins do too, no such factor holds.", "The remaining notes are on the crystal's structure and ground state.", "In its magnetic order, a distortion shifts atoms by up to 0.03 Å, which is averaged out in the structure that is given."]}, "run_times": {"this_property": ["r²SCAN single point (18 atoms, 64 k-points, spin-polarised, light settings): 16 s on 16 vCPUs (Intel Xeon).", "r²SCAN single point with exchange couplings (18 atoms, 5×5×5 k-mesh, spin-polarised): 26 min on 16 vCPUs (Intel Xeon).", "UppASD, classical Heisenberg Monte Carlo temperature scan with the model's ground state (6 spins and 836 couplings per cell, supercells of some thousands of spins): 28 s on 16 vCPUs (AMD EPYC).", "Together these used 7.2 vCPU-hours."]}}